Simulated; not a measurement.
{"formula": "Cs2Au2ThSe4", "space_group": "C2/m", "property": "orbital make-up of the electronic states", "method": {"name": "r²SCAN+rVV10, with Löwdin's projections of the states", "program": "our DFT code", "known_error": "In our tests on 61 crystals, our DFT code and VASP agreed within 0.05 eV on a centre and 1 point on a share nine times in ten, but another choice of orbitals often changes a share by 10 to 60% of itself, and typically moves a centre by 0.1 eV, or by 0.3 for an early metal's d and 0.7 for a metal's p."}, "notes": ["Our DFT code projects the states on free atoms' orbitals, made orthogonal by Löwdin's method, and our own script averages over energy, so counts and shares are approximate.", "A shell's centre is the mean energy of the middle 80% of its filled states, over all its element's atoms, and its marks are the means around their 10% and 90% points. Its count includes its share of the bonds, so a formally empty shell has one too.", "Energies are from the valence-band top, and states are counted down to −12 eV, or −17 for Cs 5p, Th 6d and Se 4p. A shell may have gaps between its marks, so its centre is a mean and needn't be a level. Weight in a distant band can pull a mark far out, and the centre too.", "The shares of the highest filled and the lowest empty state are means over any states that are degenerate with them. Those within 0.3 eV can differ, since a flatter band nearby can outweigh that state.", "In reality the 5f states of Th are much changed by spin–orbit coupling and by correlation, which are left out, so their figures are only a rough guide.", "The rest of the states lies in shells that aren't named, such as most elements' outer s, or in no orbital, as between the atoms. Most metals' empty p shells aren't projected on, so their neighbours' counts and shares take in part of that weight.", "The empty d shell of Cs isn't projected on, so the other atoms' shares take in part of that weight.", "The d shell of Th is wide enough to take in part of the neighbours' states, so its weight in the filled states can be too high.", "The f shell of Th is empty in the free atom, so its count is mixed in from other states, and its weight in the filled states depends much on the projection.", "r²SCAN puts the empty f levels of Th too low, so their share of the lowest empty states can be too high.", "The remaining notes are on the crystal's structure and ground state.", "The gap in r²SCAN+rVV10 is typically 20 to 30% too narrow, by our tests."], "caution": "The crystal's structure or ground state is in some doubt; see the notes after the results.", "values": {"filled_shells": {"Cs 5p": {"electrons_per_atom": 6.0, "centre_eV": -8.89, "lower_mark_eV": -9.1, "upper_mark_eV": -8.6}, "Au 5d": {"electrons_per_atom": 9.6, "centre_eV": -3.77, "lower_mark_eV": -4.9, "upper_mark_eV": -1.5}, "Th 6d": {"electrons_per_atom": 2.4, "centre_eV": null, "lower_mark_eV": null, "upper_mark_eV": -1.4}, "Th 5f": {"electrons_per_atom": 0.6, "centre_eV": -1.72, "lower_mark_eV": -4.3, "upper_mark_eV": -0.7}, "Se 4p": {"electrons_per_atom": 4.8, "centre_eV": -2.68, "lower_mark_eV": -5.0, "upper_mark_eV": -0.9}}, "shares_within_0.3_eV_of_the_valence_band_top_percent": {"Se 4p": 59, "Au 5d": 29, "Th 5f": 6, "Th 6d": 2, "the rest": 4}, "shares_within_0.3_eV_of_the_conduction_band_bottom_percent": {"Th 6d": 63, "Se 4p": 8, "Th 5f": 5, "Au 5d": 2, "the rest": 22}, "shares_of_the_highest_filled_state_percent": {"Se 4p": 62, "Au 5d": 29, "Th 5f": 7, "the rest": 3}, "shares_of_the_lowest_empty_state_percent": {"Th 6d": 67, "Se 4p": 7, "Au 5d": 1, "the rest": 26}}, "structure": {"cell": {"a": 16.021, "b": 4.357, "c": 8.287, "beta": 108.5}, "sites": [["Cs", "4i", 0.1399, 0, 0.5835], ["Au", "4i", 0.344, 0, 1.0025], ["Th", "2a", 0, 0, 0], ["Se", "4i", 0.193, 0, 0.1729], ["Se", "4i", 0.5066, 0, 0.758]], "relaxed_in": "r²SCAN+rVV10", "starting_structure": "a calculated one from the Alexandria database"}, "ground_state": {"method": "r²SCAN+rVV10", "program": "our DFT code", "energy_above_hull_meV_per_atom": 59, "magnetic_order": "none"}, "notes_on_the_results": {"notes": ["Part of Th 6d lies far down, among the s bands, which pull its lower mark down to −11.5 eV, and can pull its centre too, which comes out at −3.87 eV, so neither is given as a value.", "The highest energy at which Cs 5p holds most of the states is −8.56 eV, and the next band begins 2.90 eV above that.", "These states are calculated without spin–orbit coupling, which would split Au 5d, Cs 5p, Se 4p, Th 5f and Th 6d.", "The remaining notes are on the crystal's structure and ground state.", "The crystal's relaxation moved far from the starting structure."]}, "run_times": {"this_property": ["Our DFT code, r²SCAN+rVV10 single point with density of states (9 atoms, 144 k-points, 1,183-point k-mesh for the density of states): 31 s on 16 vCPUs (AMD EPYC)."]}}